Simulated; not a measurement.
{"formula": "LiTbGe", "space_group": "P-62m", "property": "dilute substitutional solute", "of": {"solute": "As"}, "method": {"name": "r²SCAN supercell, relaxed in a fixed cell and corrected for its strain", "program": "our DFT code", "known_error": "In pure non-magnetic metals, plain r²SCAN missed 22 measured heats of solution by 0.13 eV on average and up to 0.5, 32 changes of volume by 0.6 Å³ and up to 3.8, with transition metals' the worst, and 18 bindings with a vacancy by 0.07 eV and up to 0.2, and all three heats at saturation were 0.3 to 0.7 eV too high; no compound was checked."}, "notes": ["One atom of As took the place of one of Ge or Li or Tb in a supercell of 54 atoms that repeats every 11.1 Å, and the atoms were relaxed in the fixed cell. Each of four unlike sites was calculated.", "No site between the atoms was calculated. Each cell was relaxed again after the As had been pushed 0.3 Å off its place, so that no symmetry could hold it. That gained no more than 0.02 eV. A lower form may still have been missed. Zero-point motion and the entropy of vibrations are left out. The 4f electrons of Tb are held in the core, so their moments are left out, and their number can't change.", "An element's sites are numbered in the order in which the structure lists them.", "The remaining notes are on the crystal's structure and ground state.", "Tb is calculated as trivalent, with its 4f electrons held in the core, so their moment and levels are left out. Its PAW file is pslibrary's, regenerated with an added f projector that was set by agreement with VASP."], "caution": "Some of these results are doubtful; see the notes after them.", "structure": {"cell": {"a": 7.089, "c": 4.245}, "sites": [["Li", "3f", 0.2328, 0, 0], ["Tb", "3g", 0.5782, 0, 0.5], ["Ge", "1b", 0, 0, 0.5], ["Ge", "2c", "1/3", "2/3", 0]], "relaxed_in": "r²SCAN", "starting_structure": "a calculated one from the Materials Project"}, "values": {"replaces": "Ge", "site": ["Ge", "2c", "1/3", "2/3", 0], "heat_of_solution_from_its_element_eV": -3.74, "chemical_potential_of_the_replaced_atom_for_that_heat_from_its_element_eV": -2.46, "heat_of_solution_at_saturation_eV": -0.09, "change_of_volume_Å3_per_solute_atom": -2.6}, "ground_state": {"method": "r²SCAN", "program": "our DFT code", "energy_above_hull_meV_per_atom": 0, "magnetic_order_without_4f_moments": "none"}, "notes_on_the_results": {"notes": ["Its heat of solution on Ge2 is −3.74 eV, counted from black As (space group Cmce, not its usual form), so dissolving it gives off heat. That is for the growth of the host that favours the solute most, with a chemical potential, counted from the element at 0 K, of −2.46 eV for Ge, in equilibrium with elemental Li and elemental Tb. The heat would be −3.67 eV on Ge1, 0.53 eV on Li and 1.40 eV on Tb, in the growth that favours each. So those differences needn't be site preferences. The As prefers the site of Ge2 to that of Li by 4.69 eV where the host is grown poorest in Ge, the site of Ge2 to that of Li by 2.32 eV where it is poorest in Li, and the site of Ge2 to that of Li by 2.33 eV where it is poorest in Tb. At saturation the heat on Ge2 is −0.09 eV, with chemical potentials, counted from the elements at 0 K, of −3.65 eV for As and −2.46 eV for Ge, in equilibrium with elemental Li and solid TbAs from the Materials Project. With little or no cost even then, it may dissolve far beyond the dilute limit, or form a compound that isn't listed.", "With the As on Ge2, relaxing moves the nearest atoms: 3 Li by under 0.01 Å; 6 Tb by 0.02 Å outwards. The As stays on the site, and as nearest neighbours has 3 Li at 2.79 Å and 6 Tb at 3.02 Å. By the cell's stress and the host's bulk modulus, each atom of As would shrink the crystal by 2.6 Å³, or 13% of a mean atom's volume. This state has no moments, and no run started with one on the solute.", "On Ge1 the As would change the volume by −1.5 Å³, and has 6 Li at 2.68 Å and 3 Tb at 3.03 Å. On Li it would change the volume by +4.6 Å³, and has 4 Ge at 2.53 to 3.33 Å, 2 Li at 2.60 Å and 2 Tb at 3.06 Å. On Tb it would change the volume by −0.8 Å³, ends 0.82 Å off the site, and has 2 Ge at 2.56 Å and 3 Li at 2.82 Å.", "Only the neutral solute was calculated. The host's bands only touch or overlap slightly, so the real crystal may have a gap, and a charged solute may then cost less.", "The remaining notes are on the crystal's structure and ground state.", "The ground state's bands, in r²SCAN, touch or overlap only slightly, and that functional can close a real gap."]}, "run_times": {"this_property": ["Choice of a supercell: 2 s on 16 vCPUs (Intel Xeon).", "Our DFT code, r²SCAN single point, 7 runs: from 52 s (9 atoms, 1,050 k-points) to 4.5 min (54 atoms, 175 k-points) on 16 vCPUs (Intel Xeon), summing to 15 min.", "Our DFT code, r²SCAN relaxation in a fixed cell, 12 runs (54 atoms, 3×3×3 k-mesh): from 35 s (4 steps) to 3.1 min (5 steps) on 16 vCPUs (Intel Xeon), summing to 22 min.", "Together these used 9.8 vCPU-hours.", "Its runs, timed or not, include those on the perfect crystal, but not any shared ones behind its elements' energies and its competing phases."]}}